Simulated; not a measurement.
{"formula": "MgTaIrZn", "space_group": "F-43m", "property": "Mössbauer parameters", "of": {"nucleus": "193Ir"}, "method": {"name": "r²SCAN", "program": "dft", "known_error": "In our tests its isomer shifts missed 7 measured ones by 0.12 mm/s on average, of a range of 2.5, but none was in an alloy."}, "notes": ["The parameters are for atoms at rest. They are calculated with harder PAW data than usual. Velocities are for the γ ray of 73 keV.", "The isomer shift is against Ir metal, from the density at the nucleus by a straight line that is fitted to the measured shifts of 7 sites. So few sites make the known error itself unsure, and five of them are complex ions, which we calculated in salts of our own choice.", "The values leave out spin–orbit coupling.", "The remaining notes are on the crystal's structure and ground state.", "In an intermetallic compound, boride, carbide or silicide of a transition metal, the gap in r²SCAN can be too wide as well as too narrow."], "values": {"sites": {"Ir": {"isomer_shift_mm_per_s": 1.53, "quadrupole_splitting_mm_per_s": 0}}}, "structure": {"cell": {"a": 6.286}, "sites": [["Mg", "4a", 0, 0, 0], ["Ta", "4b", 0.5, 0.5, 0.5], ["Ir", "4c", 0.25, 0.25, 0.25], ["Zn", "4d", 0.75, 0.75, 0.75]], "relaxed_in": "r²SCAN", "starting_structure": "a calculated one from the Open Quantum Materials Database"}, "ground_state": {"method": "r²SCAN", "program": "dft", "energy_above_hull_meV_per_atom": 98, "magnetic_order": "none"}, "notes_on_the_results": {"notes": ["By Löwdin's projections, Ir's d orbitals hold 8.17 electrons. These counts move charge from anions to cations, so they compare only between sites with like neighbours, and to about 0.03 electron."]}, "run_times": {"this_property": ["r²SCAN single point with electric field gradients (4 atoms, 15×15×15 k-mesh, 800 eV cutoff): 65 s on 4 vCPUs (Intel Xeon).", "r²SCAN single point (4 atoms, 15×15×15 k-mesh): 17 s on 4 vCPUs (Intel Xeon).", "Together these used 5.5 vCPU-minutes."]}}